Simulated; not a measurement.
{"formula": "La8Rh5Pd", "space_group": "I-4", "property": "plasma frequency and Fermi velocity", "method": {"name": "r²SCAN", "program": "The DFT code and BoltzTraP2 26.3.1", "known_error": "In our tests on 28 metals, its plasma frequencies missed the measured ones by 13% in the median and were mostly too high, most of all in the magnets Fe and FeSn, at 1.7 and 2.6 times the measured."}, "notes": ["BoltzTraP2 interpolated the bands from 657 irreducible k-points. The sums over the Fermi surface are at 300 K, without spin–orbit coupling. The plasma frequency is Drude's, unscreened. All electrons are taken to have one mean free path λ, which isn't calculated. Correlations that make electrons heavier are left out."], "values": {"plasma_frequency_eV": 2.43, "rms_fermi_velocity_1e5_m_per_s": 3.25, "resistivity_times_mean_free_path_1e-16_ohm_m2": 28.6, "lowest_plasma_frequency_eV": 2.38, "highest_plasma_frequency_eV": 2.46, "resistivity_times_mean_free_path_along_best_axis_1e-16_ohm_m2": 28.3, "resistivity_times_mean_free_path_along_worst_axis_1e-16_ohm_m2": 29.4}, "structure": {"cell": {"a": 9.07, "c": 8.939}, "sites": [["La", "8g", 0.0523, 0.3011, 0.9268], ["La", "8g", 0.0571, 0.1903, 0.325], ["Rh", "2a", 0, 0, 0], ["Rh", "8g", 0.1291, 0.2471, 0.6239], ["Pd", "2c", 0, 0.5, 0.25]], "relaxed_in": "r²SCAN", "starting_structure": "a calculated one from the Alexandria database"}, "ground_state": {"method": "r²SCAN", "program": "dft", "energy_above_hull_meV_per_atom": 0, "magnetic_order": "none"}, "notes_on_the_results": {"notes": ["The plasma frequency is 2.46 eV in the ab plane and 2.38 along c, with a root mean square of 2.43. On their own k-mesh, these sums have 0.56 states per eV and atom at the Fermi level.", "The resistivity times λ is 28.3 × 10⁻¹⁶ Ω m² in the ab plane and 29.4 along c, with a harmonic mean of 28.6."]}, "run_times": {"this_property": ["r²SCAN single point with band energies, 7 runs (14 atoms, 108 k-points): from 16 s (bands at 32 k-points) to 2.2 min (bands at 657 k-points) on 16 vCPUs (AMD EPYC), summing to 9.0 min.", "BoltzTraP2, band interpolation and Boltzmann transport, 4 runs (14 atoms): from 4 s (6 bands, 32 irreducible k-points) to 7 s (7 bands, 657 irreducible k-points) on 4 vCPUs (AMD EPYC), summing to 20 s.", "Together these used 2.4 vCPU-hours."]}}